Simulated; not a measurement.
{"formula": "Rb2TlHgCl5", "space_group": "Cmcm", "property": "Bader charges", "method": {"name": "r²SCAN+rVV10, with Bader's analysis of the density", "program": "our DFT code", "known_error": "In our tests on over 100 crystals, our DFT code's and VASP's mean charges of an element differed by 0.01 e in the median, and by about 0.3 e at most, in perchlorates, where our DFT code's match a calculation with all the electrons."}, "notes": ["Sites are numbered by element in the order of the structure's list, and are given only where an element's atoms differ by 0.05 e or more.", "A Bader charge is not an oxidation state: in a salt it's usually smaller, and in an alloy it also counts how the atoms share the space.", "Our own script averages the atoms' charges, and gives any maximum of the density on a bond between two like atoms of a non-metal or metalloid to those atoms.", "The values leave out spin–orbit coupling.", "The remaining notes are on the crystal's structure and ground state.", "Without spin–orbit coupling, the gap in r²SCAN+rVV10 of a halide of Tl or Pb is typically about 10% too narrow."], "structure": {"cell": {"a": 4.14, "b": 20.98, "c": 12.299}, "sites": [["Rb", "8f", 0, 0.3745, 0.0288], ["Tl", "4c", 0, 0.0044, 0.25], ["Hg", "4c", 0, 0.7292, 0.25], ["Cl", "4a", 0, 0, 0], ["Cl", "4c", 0, 0.6026, 0.25], ["Cl", "4c", 0, 0.8523, 0.25], ["Cl", "8f", 0, 0.2216, 0.1056]], "relaxed_in": "r²SCAN+rVV10", "starting_structure": "a calculated one from the Alexandria database"}, "values": {"mean_charges_e": {"Rb": 0.86, "Tl": 0.69, "Hg": 0.94, "Cl": -0.67}, "charges_of_unlike_sites_e": {"Cl1": -0.79, "Cl2": -0.64, "Cl3": -0.68, "Cl4": -0.63}, "mean_basin_volumes_Å3": {"Rb": 27.7, "Tl": 33.2, "Hg": 20.0, "Cl": 31.7}}, "ground_state": {"method": "r²SCAN+rVV10", "program": "our DFT code", "energy_above_hull_meV_per_atom": 38, "magnetic_order": "none"}, "notes_on_the_results": {"notes": ["The remaining notes are on the crystal's structure and ground state.", "The crystal's relaxation began in space group Cmc2_1 with 18 atoms in the primitive cell, and ended within 0.03 Å of the higher symmetry of space group Cmcm."]}, "run_times": {"this_property": ["Our DFT code, r²SCAN+rVV10 single point with Bader charges (18 atoms, 81 k-points): 37 s on 16 vCPUs (Intel Xeon)."]}}